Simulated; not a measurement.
{"formula": "La2O2(O2)", "space_group": "Amm2", "property": "large polarons", "method": {"name": "r²SCAN, by Fröhlich's model and Feynman's solution of it, from the band masses, the Born charges and the vibrations at Γ", "program": "dft", "known_error": "In our tests on six simple semiconductors and halides, the electrons' coupling lay within 20% of the value that follows from measurements in five (listed by Devreese, arXiv:cond-mat/0004497) and was half of it in CuCl (whose measured phonon we took from memory), and holes, edges of d or f bands and compounds of Pb, Bi or Po weren't tested."}, "notes": ["Masses are in electron masses, at the polar phonons' energy from each band edge, and α is the Fröhlich coupling. The model leaves out short-range forces, which can trap a carrier whatever its α.", "Here k is in the reciprocal vectors of the cell that is given.", "The remaining notes are on the crystal's structure and ground state.", "The gap in r²SCAN is typically 20 to 30% too narrow, by our tests."], "values": {"electron_frohlich_coupling": 2.61, "electron_polaron_binding_meV": 155, "electron_polaron_mass_m_e": 1.4, "hole_frohlich_coupling": 3.47, "hole_polaron_binding_meV": 209, "hole_polaron_mass_m_e": 3.2, "mean_longitudinal_polar_phonon_meV": 58}, "structure": {"cell": {"a": 4.305, "b": 3.748, "c": 11.523}, "sites": [["La", "2a", 0, 0, 0], ["La", "2b", 0.5, 0, 0.2851], ["O", "2a", 0, 0, 0.3729], ["O", "2b", 0.5, 0, 0.9111], ["O", "4c", 0.1735, 0, 0.6491]], "relaxed_in": "r²SCAN", "starting_structure": "a calculated one from the Alexandria database"}, "ground_state": {"method": "r²SCAN", "program": "dft", "energy_above_hull_meV_per_atom": 69, "magnetic_order": "none"}, "notes_on_the_results": {"notes": ["ε∞ is 4.09 and ε₀ is 16.3, and 1/ε∞ − 1/ε₀, as a mean over directions, is 0.183. The longitudinal polar modes that screen most lie between 42 and 67 meV.", "Electrons, at the zone-boundary point k = (0.5, 0, 0): the conductivity mass is 0.74, and α uses ⟨√m⟩² = 0.83. Summed over the polar modes, α is 2.61, and with a mean phonon of 57 meV the length √(ħ/2mω) is 8.9 Å. The polaron is bound by 155 meV, and its mass is 1.4. With the band's anisotropy, the coupling is taken to add to the polaron's mass as α = 2.95 would in a round band. By direction and band, the masses run from about 0.40 to 1.6 or more, so one mass stands for them only roughly.", "Holes, at Γ: the conductivity mass is 1.4, and α uses ⟨√m⟩² = 1.5. Summed over the polar modes, α is 3.47, and with a mean phonon of 57 meV the length √(ħ/2mω) is 6.7 Å. The polaron is bound by 209 meV, and its mass is 3.2.", "The remaining notes are on the crystal's structure and ground state.", "The crystal lies 69 meV per atom above another structure of this formula, one built by analogy with a form of NdO₂, in space group C2/m."]}, "run_times": {"this_property": ["r²SCAN DFPT Γ-point phonons, permittivity and Born charges with their ground state (6 atoms, 120 k-points, further k-points of its own for the field's response): 12 s on 16 vCPUs (Intel Xeon).", "r²SCAN single point with band energies, 2 runs (6 atoms, 120 k-points, bands at 56 k-points): 10 to 11 s each on 4 vCPUs (Intel Xeon).", "Together these used 4.6 vCPU-minutes."]}}